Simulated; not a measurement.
{"formula": "Sc6PtGa5", "space_group": "Cmmm", "property": "plasma frequency and Fermi velocity", "method": {"name": "r²SCAN", "program": "The DFT code and BoltzTraP2 26.3.1", "known_error": "In our tests on 28 metals, its plasma frequencies missed the measured ones by 13% in the median and were mostly too high, most of all in the magnets Fe and FeSn, at 1.7 and 2.6 times the measured."}, "notes": ["BoltzTraP2 interpolated the bands from 7476 irreducible k-points. The sums over the Fermi surface are at 300 K, without spin–orbit coupling. The plasma frequency is Drude's, unscreened. All electrons are taken to have one mean free path λ, which isn't calculated. Correlations that make electrons heavier are left out."], "structure": {"cell": {"a": 4.701, "b": 14.088, "c": 6.718}, "sites": [["Sc", "4k", 0, 0, 0.2491], ["Sc", "8n", 0, 0.3353, 0.2474], ["Pt", "2b", 0.5, 0, 0], ["Ga", "2c", 0.5, 0, 0.5], ["Ga", "4i", 0, 0.1661, 0], ["Ga", "4j", 0, 0.1694, 0.5]], "relaxed_in": "r²SCAN", "starting_structure": "a calculated one from the Alexandria database"}, "values": {"plasma_frequency_eV": 2.77, "rms_fermi_velocity_1e5_m_per_s": 3.53, "resistivity_times_mean_free_path_1e-16_ohm_m2": 26.1, "lowest_plasma_frequency_eV": 2.35, "highest_plasma_frequency_eV": 3.15, "resistivity_times_mean_free_path_along_best_axis_1e-16_ohm_m2": 17.8, "resistivity_times_mean_free_path_along_worst_axis_1e-16_ohm_m2": 40.9}, "ground_state": {"method": "r²SCAN", "program": "dft", "energy_above_hull_meV_per_atom": 62, "magnetic_order": "none"}, "notes_on_the_results": {"notes": ["The plasma frequency is 3.15 eV along c, 2.76 along a and 2.35 along b, with a root mean square of 2.77. On their own k-mesh, these sums have 0.44 states per eV and atom at the Fermi level.", "The resistivity times λ is 17.8 × 10⁻¹⁶ Ω m² along c, 29.2 along a and 40.9 along b, with a harmonic mean of 26.1."]}, "run_times": {"this_property": ["r²SCAN single point with band energies, 16 runs (12 atoms, 192 k-points): from 7 s (bands at 70 k-points) to 65 s (bands at 1,495 k-points) on 16 vCPUs (AMD EPYC), summing to 8.3 min.", "BoltzTraP2, band interpolation and Boltzmann transport, 5 runs (12 atoms): from 3 s (7 bands, 70 irreducible k-points) to 67 s (8 bands, 2,800 irreducible k-points) on 4 vCPUs (AMD EPYC), summing to 91 s.", "BoltzTraP2, band interpolation and Boltzmann transport (12 atoms, 8 bands, 7,476 irreducible k-points): 4.1 min on 32 vCPUs (AMD EPYC).", "Together these used 4.5 vCPU-hours."]}}